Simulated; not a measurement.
{"formula": "Sc3FeCo2", "space_group": "P4/mmm", "property": "magnetic ground state among collinear orders", "method": {"name": "r²SCAN", "program": "dft", "known_error": "On metals of V to Ni other than oxides and halides in our tests, it told rightly whether a magnet has a net moment or is an antiferromagnet in 82 of 96, made strong magnets' net moments 14% too large on average, and gave moments to 13 of 22 that have no magnetic order. Its competing phases and elements may have used any of our builds. Put on one zero, their energies agreed within 0.13 meV per atom in nine of ten, but about one magnetic run in fifty ended in another state."}, "notes": ["The moments are spins alone, and a site's is that within a sphere whose radius is about 0.4 of its atom's shortest bond.", "A label such as Sc1 counts that element's sites, in the structure's order.", "Moments that are too large can reverse the polarisation's sign, as they do in iron.", "r²SCAN puts the magnetic metals Cr, Fe and Co too low in energy beside many of their compounds, so one that has been made can seem unstable, most of all where that element is among its competing phases.", "In our tests r²SCAN made most magnetic metals' net moments too large, a few by over half. A weak moment can be several times too large, and even a large one may not be real."], "caution": "Some of these results are doubtful; see the notes after them.", "values": {"magnetic_order": "ferromagnetic", "kind_of_order_is_decided_in_this_method": true, "net_moment_μB_per_formula_unit": 2.56, "magnetisation_T": 0.31, "site_moments_μB": {"Sc1": -0.36, "Sc2": -0.4, "Fe": 2.79, "Co": 1.2}, "spin_polarisation_at_fermi_level_percent": -18, "list_of_orders": [{"order": "parallel spins", "energy_meV_per_magnetic_atom": 0}, {"order": "spins opposed in half of the Fe–Fe pairs at 3.13 Å, none of the Co–Co pairs at 3.18 Å and none of the Co–Fe pairs at 3.34 Å", "energy_meV_per_magnetic_atom": 13.3}, {"order": "spins opposed in 1/4 of the Fe–Fe pairs at 3.13 Å, none of the Co–Co pairs at 3.18 Å and none of the Co–Fe pairs at 3.34 Å", "energy_meV_per_magnetic_atom": 25}, {"order": "Co opposed to Fe (spins opposed in none of the Fe–Fe pairs at 3.13 Å, none of the Co–Co pairs at 3.18 Å and all of the Co–Fe pairs at 3.34 Å)", "energy_meV_per_magnetic_atom": 33}, {"order": "spins opposed in all of the Fe–Fe pairs at 3.13 Å, none of the Co–Co pairs at 3.18 Å and none of the Co–Fe pairs at 3.34 Å", "energy_meV_per_magnetic_atom": 88}]}, "structure": {"cell": {"a": 3.134, "c": 9.849}, "sites": [["Sc", "1a", 0, 0, 0], ["Sc", "2g", 0, 0, 0.3175], ["Fe", "1d", 0.5, 0.5, 0.5], ["Co", "2h", 0.5, 0.5, 0.1615]], "relaxed_in": "r²SCAN", "starting_structure": "a calculated one from the Alexandria database"}, "ground_state": {"method": "r²SCAN", "program": "dft", "energy_above_hull_meV_per_atom": 82}, "notes_on_the_results": {"notes": ["By their coarse meshes of k-points, the list's energies can be several meV off.", "The polarisation is averaged over about 0.1 eV, and is negative since it favours the minority spin.", "The opposed moments on Sc are too small to count in the order's name, and over 0.5 μB they would make it ferrimagnetic.", "This is the lowest state found from 14 collinear starts. The list's distances and energies, per Fe or Co atom, are from rougher runs with fewer k-points, on the structure relaxed from parallel spins. With the two compared states relaxed and with the full k-points, the best other state lies 5.3 meV per Fe or Co atom higher. The list leaves out further states, from +30 up."]}}